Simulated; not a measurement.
{"formula": "Ga7Al3", "space_group": "C2/m", "property": "electric field gradients and quadrupole couplings", "method": {"name": "r²SCAN", "program": "dft", "known_error": "In our tests on 74 crystals, 83 quadrupole couplings of various elements lay typically 10% from the measured ones, and within 25% four times in five, though small ones can be far off."}, "notes": ["The gradients are for atoms at rest. Vzz is the tensor's principal value of largest size. A coupling is the size of eQVzz/h, for the isotope's tabulated quadrupole moment Q (Stone, IAEA, INDC(NDS)-0833, 2021). A site's number counts its element's sites in the structure's order."], "caution": "Some of these results are doubtful; see the notes after them.", "values": {"sites": {"Ga1": {"Vzz_1e21_V_per_m2": -2.09, "asymmetry": 0.48, "isotope": "69Ga", "quadrupole_coupling_size_MHz": 8.64, "highest_NQR_line_MHz": 4.48}, "Ga2": {"Vzz_1e21_V_per_m2": -1.98, "asymmetry": 0.63, "isotope": "69Ga", "quadrupole_coupling_size_MHz": 8.18, "highest_NQR_line_MHz": 4.36}, "Ga3": {"Vzz_1e21_V_per_m2": 3.67, "asymmetry": 0.39, "isotope": "69Ga", "quadrupole_coupling_size_MHz": 15.2, "highest_NQR_line_MHz": 7.78}, "Ga4": {"Vzz_1e21_V_per_m2": -1.02, "asymmetry": 0.26, "isotope": "69Ga", "quadrupole_coupling_size_MHz": 4.21, "highest_NQR_line_MHz": 2.13}, "Al1": {"Vzz_1e21_V_per_m2": 0.39, "asymmetry": 0.71, "Vzz_axis": "at 80° to its shortest bond (to Ga)", "isotope": "27Al", "quadrupole_coupling_size_MHz": 1.38, "highest_NQR_line_MHz": 0.383}, "Al2": {"Vzz_1e21_V_per_m2": 0.4, "asymmetry": 0.18, "Vzz_axis": "at 81° to its shortest bond (to Ga)", "isotope": "27Al", "quadrupole_coupling_size_MHz": 1.43, "highest_NQR_line_MHz": 0.425}}}, "structure": {"cell": {"a": 14.982, "b": 4.082, "c": 5.836, "beta": 107.14}, "sites": [["Ga", "2a", 0, 0, 0], ["Ga", "4i", 0.2011, 0, 0.5992], ["Ga", "4i", 0.3969, 0, 0.2001], ["Ga", "4i", 0.4026, 0, 0.7001], ["Al", "2c", 0, 0, 0.5], ["Al", "4i", 0.1996, 0, 0.0973]], "relaxed_in": "r²SCAN", "starting_structure": "a calculated one from the Alexandria database"}, "ground_state": {"method": "r²SCAN", "program": "dft", "energy_above_hull_meV_per_atom": 124, "magnetic_order": "none"}, "notes_on_the_results": {"notes": ["At Al1, a coarser mesh of k-points changes the gradient by 9%.", "At Al2, a coarser mesh of k-points changes the gradient by 7%.", "By Löwdin's projections, Al1's p orbital along the axis of Vzz holds 0.58 electrons, and the two across it 0.60 each on average; Al2's p orbital along the axis of Vzz holds 0.59 electrons, and the two across it 0.61 each on average. These counts move charge from anions to cations, so they compare only between sites with like neighbours, and to about 0.03 electron. In our tests an imbalance of under 0.2 electron followed the gradient poorly.", "At Ga1, Ga2, Ga3 and Ga4, a coarser mesh of k-points may change the gradient by up to a quarter, or by 0.04 × 10²¹ V/m² where it is small."]}, "run_times": {"this_property": ["r²SCAN single point with electric field gradients, 2 runs (10 atoms): 21 s (1,280 k-points) and 33 s (2,688 k-points) on 16 vCPUs (AMD EPYC).", "r²SCAN single point (10 atoms, 576 k-points): 13 s on 16 vCPUs (AMD EPYC).", "Together these used 18 vCPU-minutes."]}}